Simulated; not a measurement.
{"formula": "YbCuPb", "space_group": "P6_3/mmc", "property": "surface energy and work function", "of": {"face": "(1 0 -1 0)", "termination": "half a plane of Yb, with CuPb at 1.33 Å beneath it as cut"}, "method": {"name": "r²SCAN on a slab", "program": "dft", "known_error": "In our r²SCAN tests, work functions were 0.2 eV too low on average and up to 0.7 (37 faces of 16 crystals), and five elements' mean surface energies within 21% of measurement; compounds' are untested."}, "notes": ["The surface stress is rough: in our test on one face of a metal, it went from 0.8 to 1.9 N/m with the mesh and the thickness.", "The cut leaves half of one plane on each side, and a face that ends in a whole plane can have very different values.", "The cut breaks 17.8 Yb–Cu (3.23 Å), 17.8 Yb–Pb (3.23 Å), 5.9 Cu–Pb (2.67 Å) and 5.9 Yb–Yb (3.65 Å) bonds per nm², for the two new faces together.", "The slab is bare and stoichiometric. A learned potential (PET-OMat) chose its cut and starting positions, from which r²SCAN relaxed it, with its middle held. A reconstruction may have been missed, and no other thickness was tried.", "The values leave out spin–orbit coupling.", "The remaining notes are on the crystal's structure and ground state.", "A real form can lie above another if it is made at high pressure or temperature. DFT can also misrank two forms, as r²SCAN puts rutile above anatase, and hcp Co above bcc.", "r²SCAN binds trivalent Yb too weakly, by about 0.6 eV for each Yb atom beyond its usual error, and divalent YbCl₂ by 0.4, in our tests against measurement. It also puts Yb's filled 4f levels too high, which narrows the gap of a compound of divalent Yb or closes it."], "caution": "Some of these results are doubtful; see the notes after them.", "structure": {"cell": {"a": 4.621, "c": 7.306}, "sites": [["Yb", "2a", 0, 0, 0], ["Cu", "2c", "1/3", "2/3", 0.25], ["Pb", "2d", "1/3", "2/3", 0.75]], "relaxed_in": "r²SCAN", "starting_structure": "a calculated one from the Materials Project", "slab": {"atoms": 24, "thickness_A": 16.0, "surface_cell": {"a": 4.62, "b": 7.31, "gamma": 90.0}}}, "values": {"surface_energy_J_per_m2": null, "work_function_eV": 2.88, "tensile_surface_stress_averaged_over_directions_N_per_m": -0.2, "outer_atoms_move_out_from_slab_middle_A": {"Yb": -0.5}}, "ground_state": {"method": "r²SCAN", "program": "dft", "energy_above_hull_meV_per_atom": 51, "magnetic_order": "none"}, "notes_on_the_results": {"notes": ["Relaxed in a learned potential, the crystal would itself distort in this face's cell. That may have lowered the surface energy by up to 0.12 J/m², so it isn't given as a value. The slab's free planes may have distorted too, so its other values are less sure.", "The remaining notes are on the crystal's structure and ground state.", "Another structure of this formula, one built by analogy with a form of LuCuPb, in space group P6_3mc, lies 10 meV per atom below the crystal.", "Spin–orbit coupling takes the ground state's density of states at the Fermi level from 0.80 to 1.82 per eV per atom. So large a change may come from a sharp peak, and is then unreliable."]}, "run_times": {"this_property": ["The learned potential PET-OMat, first guess at the structure, which DFT may not use (6 atoms): 9 s on 4 vCPUs (AMD EPYC).", "The learned potential PET-OMat, screening and relaxations of candidate slabs, 3 runs (at most 112 atoms): from 30 s (1 face) to 3.9 min (13 faces) on 16 vCPUs, summing to 5.7 min.", "r²SCAN relaxation in a fixed cell, 4 runs (cell with vacuum): from 27 s (24 atoms, 40 k-points, 4 steps) to 87 s (30 atoms, 32 k-points, 9 steps) on 16 vCPUs, summing to 3.6 min.", "r²SCAN single point, 5 runs: from 18 s (12 atoms, 756 k-points) to 46 s (24 atoms, 96 k-points, cell with vacuum) on 16 vCPUs, summing to 3.0 min.", "r²SCAN single point, 2 runs (6 atoms): 62 s (1,632 k-points) and 93 s (1,500 k-points) on 4 vCPUs (Intel Xeon).", "Together these used 3.5 vCPU-hours.", "These runs were for 4 cuts of its faces together."]}}